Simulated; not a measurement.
{"formula": "Ti2AlGe3", "space_group": "Amm2", "property": "orbital make-up of the electronic states", "method": {"name": "r²SCAN, with Löwdin's projections of the states", "program": "our DFT code", "known_error": "In our tests on 61 crystals, our DFT code and VASP agreed within 0.05 eV on a centre and 1 point on a share nine times in ten, but another choice of orbitals often changes a share by 10 to 60% of itself, and typically moves a centre by 0.1 eV, or by 0.3 for an early metal's d and 0.7 for a metal's p."}, "notes": ["Our DFT code projects the states on free atoms' orbitals, made orthogonal by Löwdin's method, and our own script averages over energy, so counts and shares are approximate.", "A shell's centre is the mean energy of the middle 80% of its filled states, over all its element's atoms, and its marks are the means around their 10% and 90% points. Its count includes its share of the bonds, so a formally empty shell has one too.", "Energies are from the Fermi level, and states are counted down to −17 eV. A shell may have gaps between its marks, so its centre is a mean and needn't be a level. Weight in a distant band can pull a mark far out, and the centre too.", "Densities of states are of both spins, and are converged to about 5%, except beside narrow peaks and in dips. Those at the Fermi level are averaged over about 0.1 eV, so beside a steep edge they take in its tail.", "The rest of the states lies in shells that aren't named, such as most elements' outer s, or in no orbital, as between the atoms. Most metals' empty p shells aren't projected on, so their neighbours' counts and shares take in part of that weight."], "structure": {"cell": {"a": 3.672, "b": 3.675, "c": 14.073}, "sites": [["Ti", "2a", 0, 0, 0], ["Ti", "2b", 0.5, 0, 0.1983], ["Al", "2a", 0, 0, 0.3483], ["Ge", "2a", 0, 0, 0.6657], ["Ge", "2b", 0.5, 0, 0.5331], ["Ge", "2b", 0.5, 0, 0.8505]], "relaxed_in": "r²SCAN", "starting_structure": "a calculated one from the Materials Project"}, "values": {"filled_shells": {"Ti 3d": {"electrons_per_atom": 3.1, "centre_eV": -1.87, "lower_mark_eV": -5.6, "upper_mark_eV": -0.4}, "Al 3p": {"electrons_per_atom": 2.1, "centre_eV": -4.53, "lower_mark_eV": -10.6, "upper_mark_eV": -0.8}, "Ge 4s": {"electrons_per_atom": 1.4, "centre_eV": -8.85, "lower_mark_eV": -11.7, "upper_mark_eV": -3.7}, "Ge 4p": {"electrons_per_atom": 2.9, "centre_eV": -3.68, "lower_mark_eV": -8.1, "upper_mark_eV": -1.3}}, "states_at_the_fermi_level_per_eV_per_atom": 0.3, "mean_states_per_eV_per_atom_in_ranges_from_the_fermi_level": {"−1.5 to 0 eV": 0.5, "−0.3 to 0 eV": 0.39, "0 to 0.3 eV": 0.25, "0 to 1.5 eV": 0.46}, "shares_at_the_fermi_level_percent": {"Ti 3d": 74, "Ge 4p": 13, "Al 3p": 6, "Ge 4s": 2, "the rest": 5}, "states_at_the_fermi_level_per_eV_per_atom_of_its_element": {"Ti 3d": 0.67, "Al 3p": 0.11, "Ge 4s": 0.01, "Ge 4p": 0.08}}, "ground_state": {"method": "r²SCAN", "program": "our DFT code", "energy_above_hull_meV_per_atom": 0, "magnetic_order": "none"}, "notes_on_the_results": {"notes": ["Within 1.5 eV of the Fermi level the density of states, per eV and atom and averaged over about 0.1 eV, is highest (0.82) at the upper end of that range. Within 1.5 eV of the Fermi level it is lowest (0.24) at +0.15 eV."]}, "run_times": {"this_property": ["Our DFT code, r²SCAN single point with density of states (6 atoms, 10×10×10 k-mesh, 6,498-point k-mesh for the density of states): 41 s on 16 vCPUs (AMD EPYC)."]}}